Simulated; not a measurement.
{"formula": "Ti4NbRu5", "space_group": "P4/mmm", "property": "electric field gradients and quadrupole couplings", "method": {"name": "r²SCAN", "program": "dft", "known_error": "In our tests on 74 crystals, 83 quadrupole couplings of various elements lay typically 10% from the measured ones, and within 25% four times in five, though small ones can be far off."}, "notes": ["The gradients are for atoms at rest. Vzz is the tensor's principal value of largest size. A coupling is the size of eQVzz/h, for the isotope's tabulated quadrupole moment Q (Stone, IAEA, INDC(NDS)-0833, 2021). A site's number counts its element's sites in the structure's order."], "structure": {"cell": {"a": 3.079, "c": 15.471}, "sites": [["Ti", "2g", 0, 0, 0.2045], ["Ti", "2g", 0, 0, 0.4015], ["Nb", "1a", 0, 0, 0], ["Ru", "1d", 0.5, 0.5, 0.5], ["Ru", "2h", 0.5, 0.5, 0.1058], ["Ru", "2h", 0.5, 0.5, 0.3021]], "relaxed_in": "r²SCAN", "starting_structure": "a calculated one from the Alexandria database"}, "values": {"sites": {"Ti1": {"Vzz_1e21_V_per_m2": -0.39, "asymmetry": 0.0, "isotope": "49Ti", "quadrupole_coupling_size_MHz": 2.32, "highest_NQR_line_MHz": 0.496}, "Ti2": {"Vzz_1e21_V_per_m2": -0.18, "asymmetry": 0.0, "isotope": "49Ti", "quadrupole_coupling_size_MHz": 1.1, "highest_NQR_line_MHz": 0.235}, "Nb": {"Vzz_1e21_V_per_m2": 2.02, "asymmetry": 0.0, "Vzz_axis": "along c", "isotope": "93Nb", "quadrupole_coupling_size_MHz": 15.6, "highest_NQR_line_MHz": 2.6}, "Ru1": {"Vzz_1e21_V_per_m2": null}, "Ru2": {"Vzz_1e21_V_per_m2": 1.28, "asymmetry": 0.0, "isotope": "101Ru", "quadrupole_coupling_size_MHz": 14.2, "highest_NQR_line_MHz": 4.27}, "Ru3": {"Vzz_1e21_V_per_m2": 0.32, "asymmetry": 0.0, "isotope": "101Ru", "quadrupole_coupling_size_MHz": 3.52, "highest_NQR_line_MHz": 1.06}}}, "ground_state": {"method": "r²SCAN", "program": "dft", "energy_above_hull_meV_per_atom": 8, "magnetic_order": "none"}, "notes_on_the_results": {"notes": ["In 10²¹ V/m², Vzz comes out as +0.04 (asymmetry 0.00) at Ru1. That isn't given as a value, since it changes much with the k-points.", "By Löwdin's projections, Nb's d orbitals hold 4.17 electrons, and dxy + dx²−y² − (dxz + dyz)/2 − dz² is +0.08, with z along the axis of Vzz. These counts move charge from anions to cations, so they compare only between sites with like neighbours, and to about 0.03 electron. A positive imbalance makes Vzz more positive, but uneven p orbitals, which aren't counted, often outweigh it.", "At Ti1, Ti2, Ru2 and Ru3, a coarser mesh of k-points may change the gradient by up to a quarter, or by 0.04 × 10²¹ V/m² where it is small."]}, "run_times": {"this_property": ["r²SCAN single point with electric field gradients, 2 runs (10 atoms): 17 s (1,350 k-points) and 22 s (2,704 k-points) on 16 vCPUs (AMD EPYC).", "r²SCAN single point (10 atoms, 576 k-points): 27 s on 4 vCPUs (AMD EPYC).", "Together these used 12 vCPU-minutes."]}}